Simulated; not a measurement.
{"formula": "PdPtCu6", "space_group": "P4/mmm", "property": "orbital make-up of the electronic states", "method": {"name": "r²SCAN, with Löwdin's projections of the states", "program": "our DFT code", "known_error": "In our tests on 61 crystals, our DFT code and VASP agreed within 0.05 eV on a centre and 1 point on a share nine times in ten, but another choice of orbitals often changes a share by 10 to 60% of itself, and typically moves a centre by 0.1 eV, or by 0.3 for an early metal's d and 0.7 for a metal's p."}, "notes": ["Our DFT code projects the states on free atoms' orbitals, made orthogonal by Löwdin's method, and our own script averages over energy, so counts and shares are approximate.", "A shell's centre is the mean energy of the middle 80% of its filled states, over all its element's atoms, and its marks are the means around their 10% and 90% points. Its count includes its share of the bonds, so a formally empty shell has one too.", "Energies are from the Fermi level, and states are counted down to −12 eV. A shell may have gaps between its marks, so its centre is a mean and needn't be a level. Weight in a distant band can pull a mark far out, and the centre too.", "Densities of states are of both spins, and are converged to about 5%, except beside narrow peaks and in dips. Those at the Fermi level are averaged over about 0.1 eV, so beside a steep edge they take in its tail.", "These states are calculated without spin–orbit coupling, which would split Pt 5d."], "caution": "Some of these results are doubtful; see the notes after them.", "structure": {"cell": {"a": 3.677, "c": 7.363}, "sites": [["Pd", "1a", 0, 0, 0], ["Pt", "1b", 0, 0, 0.5], ["Cu", "1c", 0.5, 0.5, 0], ["Cu", "1d", 0.5, 0.5, 0.5], ["Cu", "4i", 0, 0.5, 0.2496]], "relaxed_in": "r²SCAN", "starting_structure": "a calculated one from the Alexandria database"}, "values": {"filled_shells": {"Pd 4d": {"electrons_per_atom": 9.5, "centre_eV": -2.95, "lower_mark_eV": -4.9, "upper_mark_eV": -1.0}, "Pt 5d": {"electrons_per_atom": 9.3, "centre_eV": -3.16, "lower_mark_eV": -5.3, "upper_mark_eV": -0.8}, "Cu 3d": {"electrons_per_atom": 9.8, "centre_eV": -2.49, "lower_mark_eV": -4.2, "upper_mark_eV": -1.1}}, "states_at_the_fermi_level_per_eV_per_atom": 0.38, "mean_states_per_eV_per_atom_in_ranges_from_the_fermi_level": {"−1.5 to 0 eV": 1.52, "−0.3 to 0 eV": 0.42, "0 to 0.3 eV": 0.31, "0 to 1.5 eV": 0.22}, "shares_at_the_fermi_level_percent": {"Cu 3d": 36, "Pt 5d": 8, "Pd 4d": 6, "the rest": 50}, "states_at_the_fermi_level_per_eV_per_atom_of_its_element": {"Pd 4d": 0.17, "Pt 5d": 0.24, "Cu 3d": 0.18}}, "ground_state": {"method": "r²SCAN", "program": "our DFT code", "energy_above_hull_meV_per_atom": 3, "magnetic_order": "none"}, "notes_on_the_results": {"notes": ["Within 1.5 eV of the Fermi level the density of states, per eV and atom and averaged over about 0.1 eV, is highest (3.28) at −1.35 eV. Within 1.5 eV of the Fermi level it is lowest (0.16) at +0.85 eV.", "The rest of the states lies in shells that aren't named, such as most elements' outer s, or in no orbital, as between the atoms. At the Fermi level it is so large that the named shells are a poor description. Most metals' empty p shells aren't projected on, so their neighbours' counts and shares take in part of that weight."]}, "run_times": {"this_property": ["Our DFT code, r²SCAN single point with density of states (8 atoms, 500 k-points, 2,916-point k-mesh for the density of states): 51 s on 4 vCPUs (AMD EPYC)."]}}